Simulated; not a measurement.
{"formula": "BaAg2BiAs", "space_group": "P4/nmm", "property": "plasma frequency and Fermi velocity", "method": {"name": "r²SCAN+rVV10", "program": "The DFT code and BoltzTraP2 26.3.1", "known_error": "In our tests on 28 metals, its plasma frequencies missed the measured ones by 13% in the median and were mostly too high, most of all in the magnets Fe and FeSn, at 1.7 and 2.6 times the measured."}, "notes": ["BoltzTraP2 interpolated the bands from 216 irreducible k-points. The sums over the Fermi surface are at 300 K, without spin–orbit coupling. The plasma frequency is Drude's, unscreened. All electrons are taken to have one mean free path λ, which isn't calculated. Correlations that make electrons heavier are left out."], "structure": {"origin_choice": 2, "cell": {"a": 4.702, "c": 11.658}, "sites": [["Ba", "2c", 0.25, 0.25, 0.2197], ["Ag", "2a", 0.75, 0.25, 0], ["Ag", "2c", 0.25, 0.25, 0.6577], ["Bi", "2b", 0.75, 0.25, 0.5], ["As", "2c", 0.25, 0.25, 0.8763]], "relaxed_in": "r²SCAN+rVV10", "starting_structure": "a calculated one from the Open Quantum Materials Database"}, "values": {"plasma_frequency_eV": 4.43, "rms_fermi_velocity_1e5_m_per_s": 9.19, "resistivity_times_mean_free_path_1e-16_ohm_m2": 25.0, "lowest_plasma_frequency_eV": 1.15, "highest_plasma_frequency_eV": 5.37, "resistivity_times_mean_free_path_along_best_axis_1e-16_ohm_m2": 17.2, "resistivity_times_mean_free_path_along_worst_axis_1e-16_ohm_m2": 250}, "ground_state": {"method": "r²SCAN+rVV10", "program": "dft", "energy_above_hull_meV_per_atom": 20, "magnetic_order": "none"}, "notes_on_the_results": {"notes": ["The plasma frequency is 5.37 eV in the ab plane and 1.15 along c, with a root mean square of 4.43. On their own k-mesh, these sums have 0.23 states per eV and atom at the Fermi level.", "The resistivity times λ is 17.2 × 10⁻¹⁶ Ω m² in the ab plane and 250 along c, with a harmonic mean of 25.0."]}, "run_times": {"this_property": ["r²SCAN+rVV10 single point with band energies, 5 runs (10 atoms, 196 k-points): from 8 s (bands at 40 k-points) to 30 s (bands at 320 k-points) on 16 vCPUs (AMD EPYC), summing to 94 s.", "BoltzTraP2, band interpolation and Boltzmann transport, 3 runs (10 atoms, 6 bands): from 6 s (40 irreducible k-points) to 6 s (216 irreducible k-points) on 4 vCPUs (AMD EPYC), summing to 18 s.", "Together these used 26 vCPU-minutes."]}}